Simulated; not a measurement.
{"formula": "V(SO4)2", "space_group": "C2/m", "property": "lattice thermal conductivity", "of": {"temperature_K": 300}, "method": {"name": "the phonons' Boltzmann equation with three-phonon, four-phonon and isotope scattering but none by spins, and wave-like tunnelling between branches, on forces from r²SCAN+U+rVV10", "program": "The DFT code, and phono3py 4.13, with our own scripts for the force constants, the four-phonon rates and the isotopes' scattering", "known_error": "In our test of r²SCAN+rVV10 near 300 K on 14 crystals of layers or chains, and none of molecules, it was typically a factor of 1.4 from the measured value, and mostly too high. None of those was a metal or a magnet, or held hydrogen. Our first tests had four-phonon rates from the quartic constants alone. With this record's method, on r²SCAN's or r²SCAN+rVV10's forces from the DFT code, 68 crystals' conductivities near 300 K lay a median of 12% above their measured values, and missed them by a factor of 1.3 on average. Most of those have no molecular ion."}, "notes": ["The crystal is taken as perfectly ordered, and any mixing of its elements on one kind of site, as in a solid solution, would usually lower the conductivity, and greatly if their masses differ widely.", "The conductivity is a mean over directions, for the perfect lattice as it is at 0 K, whether or not that survives to this temperature.", "The force constants were fitted to the forces in 128 randomly displaced supercells, with Born charges found by perturbation theory with PBEsol+U, on the crystal as relaxed in that, with a U of 2.4 eV on V.", "Across weak bonds the value is the least sure: in three layered crystals, other random supercells moved it by 11 to 24%, and the ratio of the best direction to the worst by up to 37%.", "The forces are those of the ferromagnetic state that was calculated, at 0 K. Heat that the spins carry is left out, and so is their scattering of phonons. That scattering would lower the lattice's part, above all where the spins are disordered. In our test at 300 K, MnF₂, MnO and MnTe, and NiO and Fe₂O₃ with a U, came out at 0.7 to 1.4 times their measured conductivities, but Cr₂O₃ at 3.4 times.", "The strongest bonds set the cubic forces' share, which says little of a loosely held atom.", "The carriers' medians are weighted by the heat that each mode carries, and that of the free path needn't be the product of the other two. These medians follow whichever modes still carry the heat, so more scattering can raise them.", "The carriers' speed along a direction is only its part that way, and the figures that name no direction are of the mean.", "Branches are counted from the lowest at each wavevector.", "The phonons' mesh has 770 wavevectors, and a listed mode's share of the heat is that of all its equivalent wavevectors together. The modes nearest Γ also stand for the longer waves that the mesh misses, so their shares, and those of the lowest frequencies, depend on the mesh. The four-phonon rates are sampled at random, so the lifetime and share of a mode that is scattered mostly that way can be far off.", "Tunnelling between branches is in the conductivity, and is left out of the shares of the heat and of the medians.", "An element's sites are numbered in the order in which the structure lists them.", "The heat capacity and the diffusivity too are the vibrations' alone.", "Wavevectors q are in the reciprocal axes of the conventional cell.", "The remaining notes are on the crystal's structure and ground state.", "r²SCAN+U+rVV10 can choose the wrong magnetic order, or give one to a crystal that really has none.", "A U can give moments to a compound with one d electron that really has none, as it does the metal SrVO₃, and VO₂, whose ions really pair."], "caution": "The crystal's structure or ground state is in some doubt; see the notes after the results.", "structure": {"cell": {"a": 9.191, "b": 6.614, "c": 4.558, "beta": 99.3}, "sites": [["V", "2a", 0, 0, 0], ["S", "4i", 0.1989, 0, 0.6601], ["O", "4i", 0.1552, 0, 0.3265], ["O", "4i", 0.3542, 0, 0.7375], ["O", "8j", 0.1191, 0.1747, 0.7811]], "relaxed_in": "r²SCAN+U+rVV10 (U = 1 eV on V)", "starting_structure": "a calculated one from the Alexandria database"}, "values": {"conductivity_W_per_m_K": 3.7, "conductivity_by_axis_W_per_m_K": {"a": 1.5, "b": 0.82, "c": 8.9}, "principal_conductivities_W_per_m_K": [0.82, 1.2, 8.9], "isotopically_pure_conductivity_W_per_m_K": 3.7, "conductivity_in_100_nm_grains_W_per_m_K": 3.2, "conductivity_by_axis_within_one_100_nm_grain_W_per_m_K": {"a": 1.3, "b": 0.73, "c": 7.7}, "frequency_below_which_heat_is_carried_in_100_nm_grains_cm-1": {"50%": 88, "90%": 334}, "percent_of_heat_by_the_lowest_three_branches_in_100_nm_grains": 47, "lattice_thermal_diffusivity_mm2_per_s": 1.7, "isochoric_heat_capacity_MJ_per_m3_K": 2.1, "heat_carriers": {"median_free_path_nm": 8.5, "median_speed_km_per_s": 3.1, "median_lifetime_ps": 2.4, "percent_of_heat_capacity_that_carries_half_the_heat": 3.2}, "heat_carriers_along_the_best_direction": {"median_speed_km_per_s": 3.8, "median_lifetime_ps": 2.1, "percent_of_heat_capacity_that_carries_half_the_heat": 2.1}, "heat_carriers_along_the_worst_direction": {"median_speed_km_per_s": 1.3, "median_lifetime_ps": 4.2, "percent_of_heat_capacity_that_carries_half_the_heat": 0.85}, "frequency_below_which_heat_is_carried_cm-1": {"50%": 75, "90%": 325}, "percent_of_heat_by_frequency_cm-1": {"0 to 100": 56, "100 to 200": 24, "200 to 300": 6, "300 to 400": 6, "400 to 500": 2, "500 to 600": 2, "over 600": 4}, "percent_of_heat_by_branch": {"1": 12, "2": 12, "3": 29, "4": 12, "5": 8, "6": 2, "7 to 33": 25}, "modes_that_carry_the_most_heat": [{"branch": 3, "at": "q = (0, 1/7, 1/11)", "equivalent_wavevectors": 4, "frequency_cm-1": 57, "speed_km_per_s": 7.5, "lifetime_ps": 8.1, "percent_of_heat": 3.6}, {"branch": 3, "at": "q = (0, 0, 1/11)", "equivalent_wavevectors": 2, "frequency_cm-1": 54, "speed_km_per_s": 7.9, "lifetime_ps": 12, "percent_of_heat": 3.3}, {"branch": 3, "at": "q = (1/5, 1/7, −1/11)", "equivalent_wavevectors": 4, "frequency_cm-1": 58, "speed_km_per_s": 7.0, "lifetime_ps": 8.0, "percent_of_heat": 3.0}, {"branch": 3, "at": "q = (1/5, 0, −1/11)", "equivalent_wavevectors": 2, "frequency_cm-1": 55, "speed_km_per_s": 7.4, "lifetime_ps": 12, "percent_of_heat": 2.8}, {"branch": 3, "at": "q = (1/5, 1/7, 1/11)", "equivalent_wavevectors": 4, "frequency_cm-1": 62, "speed_km_per_s": 7.0, "lifetime_ps": 4.3, "percent_of_heat": 1.4}, {"branch": 3, "at": "q = (2/5, 1/7, −1/11)", "equivalent_wavevectors": 4, "frequency_cm-1": 64, "speed_km_per_s": 6.0, "lifetime_ps": 5.7, "percent_of_heat": 1.2}, {"branch": 3, "at": "q = (0, 2/7, 1/11)", "equivalent_wavevectors": 4, "frequency_cm-1": 63, "speed_km_per_s": 6.6, "lifetime_ps": 3.8, "percent_of_heat": 1.0}, {"branch": 3, "at": "q = (1/5, 2/7, −1/11)", "equivalent_wavevectors": 4, "frequency_cm-1": 65, "speed_km_per_s": 6.2, "lifetime_ps": 4.3, "percent_of_heat": 1.0}], "heat_capacity_weighted_anharmonic_linewidth_percent_of_frequency": 2.4, "cubic_forces_at_classical_thermal_displacements_percent_of_harmonic": 13, "four_phonon_percent_of_heat_carrying_phonons_scattering": 22, "tunnelling_percent_of_conductivity": 8}, "ground_state": {"method": "r²SCAN+U+rVV10", "program": "dft", "energy_above_hull_meV_per_atom": 70, "magnetic_order": "ferromagnetic", "kind_of_order_is_decided_in_this_method": false}, "notes_on_the_results": {"notes": ["The isotopes' scattering is by Tamura's formula, with each atom's density of modes from our own sum over 30,303 wavevectors, in place of phono3py's widths.", "The four-phonon rates are our own sum of the golden rule. Beside the quartic constants, their amplitude has the cubic ones in second order, which cancel much of the quartic term where stiff bonds swing.", "Resonances, which the three-phonon rates already count, are subtracted from the four-phonon ones, and a rate that then falls below zero is set to zero.", "The direction of the lowest principal value lies along b.", "The conductivity would be 32% higher without four-phonon scattering, and 7% lower in the relaxation-time approximation.", "Our own correction for the longest sound waves, which phono3py's mesh samples poorly, gives 8% of the conductivity.", "The grains' walls are taken to scatter every phonon. The conductivity in grains includes 0.28 W/(m K) of tunnelling, which was calculated again with the walls' scattering added to the modes' widths. The values by axis within one grain include tunnelling.", "Tunnelling isn't calculated again for the mean values without four-phonon scattering and with one isotope of each element, but is held at 0.28 W/(m K).", "By the fitted force constants, the lowest optical mode at Γ is 86 cm⁻¹, moving the atoms mostly along b, with 73% of its kinetic energy on O (45% on O2 and 21% on O3) and 27% on S; and the lowest mode of the waves that double the cell, at q = (1/2, 1/2, 0), is 26 cm⁻¹, with 52% of its kinetic energy on O (26% on O3 and 14% on O1), 26% on S and 22% on V. Under 40 cm⁻¹ the fit can be off by tens of cm⁻¹, and can hide a weak instability. A mode can be low because its atoms are heavy, so these shares needn't show which atom is held most loosely.", "A separate calculation of its harmonic spectrum, by frozen waves, found no imaginary mode at its own wavevectors.", "The remaining notes are on the crystal's structure and ground state.", "The crystal lies 70 meV per atom above another structure of this formula, one from the Materials Project in space group Pbca.", "The magnetic order is undecided, since the lowest states are too close to rank with confidence.", "The gap depends on the order: in r²SCAN+U+rVV10 and on the same k-points, another state, with opposed spins and no net moment, has a gap that is 0.22 eV wider."]}, "run_times": {"this_property": ["Drawing of randomly displaced supercells: 3 s on 4 vCPUs (AMD EPYC).", "r²SCAN+U+rVV10 single point, 132 runs (spin-polarised): from 6 s (33 atoms, 12 k-points) to 77 s (55 atoms, 16 k-points) on 16 vCPUs, summing to 51 min.", "PBEsol+U single point, 4 runs (11 atoms, spin-polarised): from 5 s (36 k-points, light settings) to 10 s (64 k-points) on 4 vCPUs (Intel Xeon), summing to 31 s.", "PBEsol+U search for the lowest filling of the orbitals, 2 runs (11 atoms, spin-polarised, light settings): 4 s (18 k-points) and 21 s (30 k-points) on 4 vCPUs (Intel Xeon).", "PBEsol+U relaxation, 2 runs (11 atoms, spin-polarised): 11 s (60 k-points, 2 steps) and 58 s (64 k-points, 21 steps) on 4 vCPUs (Intel Xeon).", "PBEsol+U relaxation (11 atoms, 216 k-points, spin-polarised, 2 steps): 10 s on 16 vCPUs (Intel Xeon).", "PBEsol+U single point with band energies, 2 runs (11 atoms, 216 k-points, spin-polarised): 5 s (bands at 25 k-points) and 14 s (bands at 115 k-points) on 16 vCPUs.", "PBEsol+U DFPT permittivity and Born charges with their ground state (11 atoms, 90 k-points, further k-points of its own for the field's response, spin-polarised): 62 s on 16 vCPUs (Intel Xeon).", "phono3py and our own script, phonon Boltzmann transport with three-phonon scattering and randomly sampled four-phonon processes, after a fit of force constants to given forces (11 atoms, 770 three-phonon q-points): 17 min on 16 vCPUs (AMD EPYC).", "Together these used 19 vCPU-hours."]}}